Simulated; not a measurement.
{"reaction": "TeH(vinyl) → TeH + vinyl", "what": "Loss of vinyl from hydrido(vinyl)tellurium as a radical, in the gas", "ligands": {"vinyl": "vinyl"}, "about": "Each species is calculated as one uncharged molecule in vacuum, in its lowest form found, whatever its form in a real solid, liquid or vapour. Molecules are chosen to fill series, and some have never been made.", "series": ["Loss of vinyl from MH(vinyl) as a radical, in the gas", "Loss of X from TeHX as a radical, in the gas", "Loss of vinyl from Te(vinyl)Z as a radical, in the gas"], "method": {"program": "The DFT code, in Gaussian basis sets, with all electrons and scalar relativity (X2C).", "structures": "Shapes, conformers and spins were searched with the learned potential OrbMol-v2. The lowest few of each spin were then relaxed in PBE0-D3(BJ), which also gave the harmonic vibrations. That used x2c-TZVPPall on C and H, and the energies' basis on other atoms.", "energies": "Single points on those structures, each with a search for lower electronic states, in x2c-TZVPPall (quadruple zeta from K on) with added diffuse functions, and with no counterpoise correction. Open shells are unrestricted, and so is a singlet where that lowers it. Each species has the spin that is lowest in ωB97M-V, which is the main method. ωB97M(2) is a double hybrid.", "CCSD(T)": "On restricted Hartree–Fock orbitals, in x2c-TZVPPall, plus MP2's change on going to x2c-QZVPPall with added diffuse functions. Hf to Hg instead have cc-pwCVTZ-PP and cc-pwCVQZ-PP, with core potentials. The valence is correlated, with any shells just under it, and the rest is frozen. It isn't extrapolated to a complete basis.", "thermal_terms": "An ideal gas at 1 bar, of rigid rotors with PBE0-D3(BJ)'s unscaled harmonic vibrations. The entropy of modes under about 100 cm⁻¹ is damped by Grimme's formula. Only one conformer counts, so entropies and free energies of floppy molecules are rough. All the methods share these terms, and the spin–orbit shift.", "charges_and_bond_orders": "Intrinsic charges and spin populations come from the DFT code's own form of intrinsic atomic orbitals, and bond orders are Wiberg–Mayer indices in similar orbitals.", "spin_orbit_coupling": "Its shift is that of self-consistent two-component PBE0, in a triple-zeta basis with spin–orbit core potentials on heavy atoms. A light degenerate radical has its first-order lowering instead, and a free F, Cl or Br atom has its hydride's shift plus that lowering (an atom's from the DFT code's built-in PBE atom)."}, "check_against_measurements": "This reaction counts as unchecked, as the check had too few cases like it. On 36 measured main-group bond enthalpies (nearly all to H, halogens or alkyls, and none of them to Ga or In), ωB97M-V is off by a mean of 10 kJ/mol (3.1%), and passes the marks that were set beforehand.", "check_of_the_search": "Of 139 random reactions that were searched again, with 2.5 times the effort and other random starts, 0 of 263 species and 2 of 32 saddles came out over 4 kJ/mol lower. The largest fall in a barrier was 41 kJ/mol (13%). The reaction enthalpies moved by a mean of 0.1 kJ/mol (0.04%). That leaves out 1 whose repeat hadn't ended.", "doubts": ["TeH has a degenerate ground state, whose spin–orbit lowering (about 22 kJ/mol to first order) is treated only roughly, and may be missed in part or wholly. Every method shares that error."], "products_less_reactants": {"enthalpy_at_298_K_kJ_per_mol": {"ωB97M-V": 250.1, "PBE0-D3(BJ)": 253.3, "r²SCAN-D4": 238.3, "ωB97M(2)": 260.6, "CCSD(T)": 255.5}, "agreement": "The 5 values agree on its sign. They span 22 kJ/mol, or 9% of ωB97M-V's.", "its_parts_kJ_per_mol": {"ωB97M-V electronic energy": 287.7, "spin–orbit shift": -24.7, "PBE0-D3(BJ) zero-point energy": -17.4, "heating to 298 K": 4.5}, "PBE0-D3(BJ)_entropy_at_298_K_J_per_mol_K": 140, "ωB97M-V_Gibbs_energy_at_1_bar_kJ_per_mol": {"298 K": 208, "500 K": 179, "700 K": 151}, "D3(BJ)_dispersion's_part_of_PBE0's_value_kJ_per_mol": 7.1}, "the_broken_bond_in_PBE0-D3(BJ)": {"ligand": "vinyl", "distances_Å": {"Te–C": 2.094}, "bond_order": 1.02, "relaxed_force_constant_N_per_m": 242, "ligand's_intrinsic_charge_e": -0.18, "ligand's_Bader_charge_e": -0.27, "electronic_energy_to_part_the_unrelaxed_fragments_kJ_per_mol": 303, "their_relaxation_afterwards_kJ_per_mol": {"the rest": 0, "the ligand": -13}}, "ceilings_on_the_rate": {"method": "A rough ceiling, as no path was searched: the equilibrium constant, times the rate at which the two products would rejoin if every collision of hard spheres 5 Å across did so, and at most kT/h. A barrier to rejoining, a change of spin or the need to line up makes the real rate lower, perhaps by powers of ten. It's the forward rate alone, in the high-pressure limit, so a small molecule at a reactor's pressure can be far slower, and a surface far faster. The rates aren't checked against measurements, and an error of 10 kJ/mol changes one 8-fold at 300 °C. The methods share their entropies, whose error can be tenfold too, and isn't in the spread.", "200 °C": {"log10_of_the_rate_per_s": {"ωB97M-V": -10.3, "PBE0-D3(BJ)": -10.7, "r²SCAN-D4": -9.0, "ωB97M(2)": -11.5, "CCSD(T)": -10.9}, "spread_across_methods_in_powers_of_ten": 2.5, "in_ωB97M-V": {"set_by": "the products' parting", "ΔH_kJ_per_mol": 250, "log10_of_the_prefactor_of_exp(−ΔH/RT)_per_s": 17.3}}, "300 °C": {"log10_of_the_rate_per_s": {"ωB97M-V": -5.5, "PBE0-D3(BJ)": -5.8, "r²SCAN-D4": -4.5, "ωB97M(2)": -6.5, "CCSD(T)": -6.0}, "spread_across_methods_in_powers_of_ten": 2.0, "in_ωB97M-V": {"set_by": "the products' parting", "ΔH_kJ_per_mol": 250, "log10_of_the_prefactor_of_exp(−ΔH/RT)_per_s": 17.2}}, "400 °C": {"log10_of_the_rate_per_s": {"ωB97M-V": -2.2, "PBE0-D3(BJ)": -2.4, "r²SCAN-D4": -1.3, "ωB97M(2)": -3.0, "CCSD(T)": -2.6}, "spread_across_methods_in_powers_of_ten": 1.7, "in_ωB97M-V": {"set_by": "the products' parting", "ΔH_kJ_per_mol": 249, "log10_of_the_prefactor_of_exp(−ΔH/RT)_per_s": 17.2}}}, "species": [{"species": "TeH(vinyl)", "name": "hydrido(vinyl)tellurium", "formula": "C2H4Te", "spin": "singlet", "starts_relaxed": {"by the learned potential": 32, "by DFT, until clearly higher": 4}, "in_PBE0-D3(BJ)": {"bonds_to_the_centre": [{"ligand": "H", "count": 1, "distances_Å": {"Te–H": 1.658}, "bond_order": 0.98, "relaxed_force_constant_N_per_m": 271, "ligand's_intrinsic_charge_e": -0.02}, {"ligand": "vinyl", "count": 1, "distances_Å": {"Te–C": 2.094}, "bond_order": 1.02, "relaxed_force_constant_N_per_m": 242, "ligand's_intrinsic_charge_e": -0.18}], "angles_degrees": {"C–Te–H": [93]}, "centre's_charge_e": {"intrinsic": 0.2, "Bader": 0.49}, "dipole_moment_D": 0.71, "highest_filled_level_eV": -6.15, "orbital_gap_eV": 5.3, "zero_point_energy_kJ_per_mol": 126.5, "entropy_at_298_K_J_per_mol_K": 306, "strongest_harmonic_infrared_bands_[cm⁻¹,km/mol]": [[946, 33], [996, 20], [1263, 29], [1658, 35], [2152, 42]], "atoms_Å": "Te 0.000 0.000 0.000; H -1.638 -0.185 0.180; C 0.722 1.402 -2.590; C -0.161 0.613 -1.996; H 0.633 1.632 -3.646; H 1.558 1.845 -2.062; H -0.993 0.185 -2.542"}}, {"species": "TeH", "name": "tellurium monohydride", "formula": "HTe", "spin": "doublet", "⟨S²⟩_in_ωB97M-V": 0.753, "starts_relaxed": {"by the learned potential": 8, "by DFT, until clearly higher": 1}, "in_PBE0-D3(BJ)": {"bonds_to_the_centre": [{"ligand": "H", "count": 1, "distances_Å": {"Te–H": 1.659}, "bond_order": 1.0, "relaxed_force_constant_N_per_m": 273, "ligand's_intrinsic_charge_e": 0.0}], "centre's_charge_e": {"intrinsic": 0.0, "Bader": 0.21}, "centre's_intrinsic_spin_population": 1.03, "dipole_moment_D": 0.15, "highest_filled_level_eV": -6.45, "orbital_gap_eV": 2.22, "zero_point_energy_kJ_per_mol": 12.9, "entropy_at_298_K_J_per_mol_K": 213, "strongest_harmonic_infrared_bands_[cm⁻¹,km/mol]": [[2153, 36]], "atoms_Å": "Te 0.000 0.000 0.000; H -0.089 0.366 1.616"}}, {"species": "vinyl", "name": "vinyl radical", "formula": "C2H3", "smiles": "[CH]=C", "spin": "doublet", "⟨S²⟩_in_ωB97M-V": 0.762}], "run_times": ["search over shapes, conformers and spins, with the learned potential OrbMol-v2, 3 runs (2 to 7 atoms): 10 to 35 s each on 4 vCPUs (AMD EPYC).", "PBE0-D3(BJ) relaxations and vibrations, in the DFT code, 3 runs (2 to 7 atoms): 12 to 181 s each on 4 vCPUs (AMD EPYC).", "single points in four functionals, with PBE0's charges and bond orders, in the DFT code, 3 runs (2 to 7 atoms): 10 to 69 s each on 4 vCPUs (AMD EPYC).", "PBE0 single points without and with spin–orbit coupling, in the DFT code, 3 runs (2 to 7 atoms): 4 to 6 s each on 4 vCPUs (AMD EPYC).", "CCSD(T) in a triple-zeta basis, and MP2 in a quadruple-zeta one, in the DFT code (7 atoms): 19 s on 8 vCPUs (AMD EPYC).", "CCSD(T) in a triple-zeta basis, and MP2 in a quadruple-zeta one, in the DFT code, 2 runs (2 to 5 atoms): 5 to 8 s each on 4 vCPUs (AMD EPYC).", "PBE0-D3(BJ) single points of the two unrelaxed fragments, in the DFT code (2 atoms): 6 s on 4 vCPUs (AMD EPYC)."]}